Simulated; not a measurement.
{"material": "amorphous SiO₂/largely crystalline HfO₂ with an oxide layer of 75% Ti and 25% Eu", "family": "dipole layers between amorphous silica and largely crystalline hafnia", "design": {"dopant": "Eu", "codopant": "Ti", "share": 75}, "added_cations_1e14_per_cm2": {"Eu": 1.81, "Ti": 5.44}, "method": "Learned potentials made this structure. NEP89 quenched the two films, and PET-MAD relaxed them, and then, with every mass set to 25 u, melted the middle of the stack at 5000 K, held it at 3200 K for 4.5 ps, cooled it to 1400 K in 9 ps and then to 100 K, and relaxed it. r²SCAN in VASP at 420 eV (PAW, Γ point, dipole correction) then relaxed it for up to 12 steps, towards 0.12 eV/Å. Atoms tagged 0 stayed where the potentials put them, and those tagged 2 moved as one body. A threshold shift is the vacuum step of a blank, which is the same stack with a layer of HfO₂, less this stack's. The learned potential is poor for open 4f shells, so it melted Y in place of Eu, and only the DFT relaxation tells the two apart. There Eu is trivalent, with its 4f electrons held in the core, so their levels are left out of the gap. Our DFT code has no PAW file of Eu, Gd or Yb with 4f in the core, so VASP calculated these cells. The undoped ones are our DFT code's.", "check_against_measurements": "This method missed its check: for six elements, differences between mean shifts were 0.32 V off, where 0.25 was allowed and predicting no change gives 0.44. That supports a large change's direction, and not its size. The other quantities are unchecked. No measured shift was compared for Eu. Measured with Ti alone, in other stacks: about +0.25 V for 1 nm of its oxide (Maeng et al., Applied Physics Letters 96, 082905, 2010).", "limits": "There is no silicon channel, gate metal or fixed charge, and the layer was put at the interface by hand. The potentials have no explicit long-range electrostatics. PET-MAD's energies favour large dipoles more than r²SCAN's do, so it probably exaggerates differences between layers. The slab's free faces can set its gap. The melt's height is fixed by an assumed volume for each oxide, which the added thickness mostly repeats.", "note": "This is one small glass. Its step scatters from glass to glass by 0.6 to 1.2 V, depending on the layer, so only the mean of many is a prediction. A state's shares are of its weight inside VASP's PAW spheres, and another division would give other shares.", "zero_of_the_shifts": "The blank only adds HfO₂ to HfO₂, which should shift nothing, yet its vacuum step lies 0.26 ± 0.05 V from that of the stack with no layer, for an unknown cause. So the zero of these shifts is unsure by about that much, and those from the blank were mostly more negative than the measured ones. This layer's mean shift is negative from the blank and positive from the stack with no layer, so the calculation doesn't show which way it moves a threshold.", "threshold_shift_of_all_cells_V": {"mean": -0.197, "standard_error": 0.057, "cells": 125, "mean_from_the_stack_with_no_layer": 0.061}, "r2SCAN": {"vacuum_step_hafnia_less_silica_eV": -0.978, "slab_gap_eV": 3.193, "highest_filled_state_shares": {"Si": 0.0, "O": 0.94, "Hf": 0.05, "Ti": 0.0, "Eu": 0.0}, "lowest_empty_state_shares": {"Si": 0.0, "O": 0.07, "Hf": 0.03, "Ti": 0.9, "Eu": 0.01}, "threshold_shift_V": -0.395, "largest_force_left_eV_per_angstrom": 0.099, "dopants": {"Eu": {"effective_coordination_number": 6.21, "oxygen_bond_angstrom": 2.322, "share_of_its_oxygens_on_Si": 0.25, "share_of_its_oxygens_on_Hf": 0.67}, "Ti": {"effective_coordination_number": 4.47, "oxygen_bond_angstrom": 1.897, "share_of_its_oxygens_on_Si": 0.17, "share_of_its_oxygens_on_Hf": 0.71}}, "Si_O_Si_bridges": 44, "oxygens_on_one_Si": 8, "O_O_bonds": 0}, "structure_from_the_learned_potentials": {"cell_angstrom": [10.5, 10.5, 29.0], "elements": "Si Si Si O Si O Si O O O O Si Si Si Si O O Si O Si Si O O Si O Si O O Si O O Si O Si O Si Si O Si Si Si O O O O O O O O Si O O O O Si O O O O O O O O O O O O O O O O O O Hf Hf O O O O O O O O O Hf O O O O O O O O Hf O O O Hf O Hf O O Hf O Hf Hf Hf O O O Hf O O Hf Hf O O Hf O O Hf Hf O O O Hf Hf O O Hf Hf O Hf O O O O Hf Hf O O Hf O O Ti O O O Ti O O Ti O O O O Eu O O Ti O O O O Ti Ti Eu", "tags": "10111100011101110101110110100110100001000111000001010100100100000101011121111211211122212221211122121122112222222211222211212111121121211212122111111111111111111111111", "positions_angstrom": [[2.927, 6.012, 11.459], [4.583, 10.281, 6.178], [5.769, 5.779, 11.133], [8.53, 10.454, 11.927], [9.849, 8.461, 14.183], [8.436, 3.96, 10.129], [7.96, 3.932, 8.564], [3.571, 0.845, 5.42], [2.392, 4.998, 7.682], [8.496, 2.591, 12.387], [5.862, 6.686, 9.78], [8.555, 6.511, 12.006], [2.43, 1.911, 5.937], [2.198, 0.577, 11.287], [5.419, 2.608, 10.527], [2.822, 0.931, 9.862], [4.439, 0.126, 7.781], [1.529, 3.25, 12.303], [9.932, 1.533, 7.436], [9.244, 3.727, 11.513], [7.572, 1.285, 12.056], [4.455, 6.205, 11.969], [4.771, 2.489, 8.958], [9.725, 10.33, 10.821], [5.706, 4.195, 10.759], [3.667, 1.329, 8.582], [3.037, 6.263, 9.859], [2.744, 3.464, 5.509], [8.448, 7.494, 6.735], [10.344, 7.286, 15.136], [0.604, 0.433, 11.294], [3.612, 7.319, 6.465], [2.468, 4.497, 11.856], [7.721, 10.218, 5.996], [0.664, 5.128, 5.816], [2.115, 6.365, 8.513], [6.062, 6.389, 8.203], [6.764, 1.667, 10.67], [2.249, 4.91, 6.057], [8.604, 1.15, 8.29], [9.87, 1.815, 5.832], [2.281, 1.832, 12.339], [9.046, 7.739, 12.926], [8.824, 6.756, 10.426], [9.361, 3.34, 5.495], [0.924, 1.578, 5.368], [7.606, 2.42, 8.105], [9.434, 7.773, 8.013], [8.337, 8.736, 5.694], [9.911, 7.484, 9.493], [4.711, 6.505, 7.343], [4.634, 2.046, 11.837], [7.852, 10.403, 7.609], [6.551, 1.037, 13.292], [9.651, 4.77, 6.238], [9.295, 4.494, 7.811], [0.685, 6.531, 9.266], [6.132, 10.405, 5.651], [3.072, 6.178, 5.409], [9.373, 5.133, 12.384], [4.128, 8.732, 5.879], [7.008, 7.414, 7.428], [8.808, 6.131, 5.904], [6.715, 4.896, 8.193], [2.352, 7.602, 7.475], [2.93, 9.728, 11.713], [8.712, 0.802, 5.253], [2.006, 6.994, 12.364], [2.51, 1.845, 7.564], [9.148, 0.85, 9.729], [6.988, 6.165, 12.124], [0.274, 3.267, 11.272], [8.697, 1.682, 23.674], [3.13, 6.892, 19.661], [0.654, 8.66, 18.382], [2.087, 7.136, 17.676], [7.818, 1.428, 16.475], [8.666, 3.432, 21.719], [4.822, 3.304, 14.238], [6.993, 3.56, 17.938], [1.012, 8.668, 23.747], [4.632, 8.822, 20.023], [4.332, 8.741, 16.503], [2.136, 5.159, 19.619], [4.821, 5.17, 22.203], [8.7, 8.674, 23.683], [8.664, 10.421, 21.727], [9.901, 7.092, 18.127], [5.941, 3.423, 21.907], [3.451, 1.674, 23.686], [8.67, 6.932, 21.718], [4.486, 1.74, 20.143], [0.696, 6.926, 21.918], [3.235, 3.336, 19.515], [4.93, 5.494, 16.363], [9.773, 5.209, 20.063], [3.452, 8.665, 23.674], [7.41, 6.923, 23.3], [2.05, 8.661, 19.813], [10.077, 5.178, 22.205], [9.806, 1.457, 20.07], [7.295, 5.21, 19.801], [7.405, 3.428, 23.3], [3.418, 6.903, 21.726], [8.508, 6.882, 19.607], [3.277, 0.024, 19.633], [10.077, 8.673, 22.216], [3.411, 10.427, 21.729], [3.412, 3.414, 21.72], [3.45, 5.161, 23.68], [10.077, 1.675, 22.212], [1.01, 1.676, 23.742], [1.007, 5.176, 23.738], [7.408, 10.425, 23.308], [8.359, 10.367, 19.635], [1.992, 1.637, 19.804], [0.689, 3.425, 21.921], [2.162, 10.421, 23.317], [6.261, 8.671, 23.731], [0.69, 10.423, 21.934], [5.83, 5.202, 18.326], [3.607, 0.242, 16.259], [6.256, 5.174, 23.729], [5.249, 1.341, 15.855], [8.697, 5.182, 23.67], [8.321, 3.428, 19.598], [0.521, 1.657, 18.403], [8.982, 9.601, 14.951], [6.901, 10.042, 18.064], [2.16, 6.917, 23.31], [2.565, 8.793, 13.4], [2.638, 4.68, 15.616], [4.82, 1.675, 22.209], [9.864, 8.77, 20.033], [6.258, 1.68, 23.733], [9.739, 3.245, 18.264], [7.283, 8.594, 20.035], [4.828, 8.669, 22.207], [6.178, 1.638, 17.713], [5.936, 10.424, 21.923], [9.73, 10.308, 17.923], [2.161, 3.421, 23.308], [5.942, 6.92, 21.909], [4.611, 5.035, 19.995], [3.695, 7.081, 16.493], [3.682, 10.381, 14.216], [1.918, 10.366, 17.775], [0.188, 4.58, 16.01], [4.129, 3.735, 15.884], [0.711, 9.233, 13.659], [2.848, 2.121, 15.741], [9.176, 0.449, 16.167], [7.016, 7.025, 18.096], [10.129, 8.894, 10.232], [4.593, 6.994, 18.335], [7.297, 1.608, 19.544], [0.488, 5.13, 18.131], [4.511, 3.344, 17.838], [1.753, 3.199, 17.83], [4.853, 1.58, 13.647], [2.845, 7.328, 14.854], [1.03, 3.527, 13.819], [0.162, 1.584, 16.172], [4.485, 0.398, 18.081], [1.209, 3.128, 15.719], [6.02, 8.529, 18.656], [1.148, 5.826, 14.357]]}, "structure_after_r2SCAN": {"cell_angstrom": [10.5, 10.5, 29.0], "elements": "Si Si Si O Si O Si O O O O Si Si Si Si O O Si O Si Si O O Si O Si O O Si O O Si O Si O Si Si O Si Si Si O O O O O O O O Si O O O O Si O O O O O O O O O O O O O O O O O O Hf Hf O O O O O O O O O Hf O O O O O O O O Hf O O O Hf O Hf O O Hf O Hf Hf Hf O O O Hf O O Hf Hf O O Hf O O Hf Hf O O O Hf Hf O O Hf Hf O Hf O O O O Hf Hf O O Hf O O Ti O O O Ti O O Ti O O O O Eu O O Ti O O O O Ti Ti Eu", "tags": "10111100011101110101110110100110100001000111000001010100100100000101011121111211211122212221211122121122112222222211222211212111121121211212122111111111111111111111111", "positions_angstrom": [[2.891, 5.973, 11.439], [4.583, 10.281, 6.178], [5.734, 5.755, 11.138], [8.502, 10.442, 11.929], [9.768, 8.438, 14.182], [8.399, 3.946, 10.133], [7.96, 3.932, 8.564], [3.571, 0.845, 5.42], [2.392, 4.998, 7.682], [8.488, 2.563, 12.387], [5.845, 6.664, 9.785], [8.538, 6.45, 11.973], [2.43, 1.911, 5.937], [2.19, 0.514, 11.252], [5.404, 2.583, 10.531], [2.812, 0.888, 9.836], [4.439, 0.126, 7.781], [1.491, 3.177, 12.229], [9.932, 1.533, 7.436], [9.24, 3.67, 11.483], [7.539, 1.268, 12.072], [4.412, 6.18, 11.973], [4.771, 2.489, 8.958], [9.698, 10.315, 10.826], [5.666, 4.17, 10.783], [3.667, 1.329, 8.582], [3.043, 6.217, 9.844], [2.744, 3.464, 5.509], [8.448, 7.494, 6.735], [10.24, 7.314, 15.209], [0.593, 0.395, 11.278], [3.612, 7.319, 6.465], [2.41, 4.468, 11.855], [7.721, 10.218, 5.996], [0.664, 5.128, 5.816], [2.115, 6.365, 8.513], [6.062, 6.389, 8.203], [6.758, 1.656, 10.676], [2.249, 4.91, 6.057], [8.604, 1.15, 8.29], [9.87, 1.815, 5.832], [2.279, 1.782, 12.289], [9.064, 7.646, 12.906], [8.81, 6.702, 10.398], [9.361, 3.34, 5.495], [0.924, 1.578, 5.368], [7.606, 2.42, 8.105], [9.434, 7.773, 8.013], [8.337, 8.736, 5.694], [9.898, 7.47, 9.495], [4.711, 6.505, 7.343], [4.6, 1.961, 11.796], [7.852, 10.403, 7.609], [6.515, 1.021, 13.305], [9.651, 4.77, 6.238], [9.295, 4.494, 7.811], [0.69, 6.543, 9.269], [6.132, 10.405, 5.651], [3.072, 6.178, 5.409], [9.386, 5.084, 12.357], [4.128, 8.732, 5.879], [7.008, 7.414, 7.428], [8.808, 6.131, 5.904], [6.715, 4.896, 8.193], [2.352, 7.602, 7.475], [2.886, 9.641, 11.661], [8.712, 0.802, 5.253], [1.924, 6.973, 12.265], [2.51, 1.845, 7.564], [9.136, 0.837, 9.728], [6.972, 6.121, 12.116], [0.258, 3.21, 11.167], [8.472, 1.566, 23.535], [2.899, 6.787, 19.545], [0.434, 8.564, 18.265], [1.892, 7.055, 17.573], [7.594, 1.371, 16.406], [8.441, 3.317, 21.581], [4.671, 3.239, 14.158], [6.763, 3.45, 17.867], [0.787, 8.552, 23.609], [4.405, 8.723, 19.887], [4.19, 8.658, 16.476], [1.943, 5.044, 19.49], [4.596, 5.055, 22.065], [8.475, 8.559, 23.545], [8.439, 10.306, 21.589], [9.667, 7.024, 18.031], [5.716, 3.308, 21.769], [3.226, 1.559, 23.547], [8.444, 6.817, 21.579], [4.278, 1.633, 20.012], [0.471, 6.811, 21.78], [3.021, 3.22, 19.405], [4.719, 5.4, 16.27], [9.535, 5.104, 19.933], [3.227, 8.55, 23.535], [7.185, 6.808, 23.161], [1.824, 8.551, 19.694], [9.852, 5.063, 22.066], [9.608, 1.326, 19.95], [7.074, 5.116, 19.688], [7.18, 3.312, 23.161], [3.192, 6.788, 21.587], [8.278, 6.781, 19.486], [3.051, -0.089, 19.511], [9.852, 8.558, 22.078], [3.186, 10.312, 21.59], [3.187, 3.299, 21.581], [3.225, 5.046, 23.541], [9.852, 1.56, 22.073], [0.785, 1.561, 23.603], [0.782, 5.061, 23.599], [7.183, 10.31, 23.169], [8.153, 10.257, 19.519], [1.787, 1.523, 19.68], [0.464, 3.31, 21.783], [1.936, 10.306, 23.178], [6.036, 8.556, 23.593], [0.465, 10.308, 21.795], [5.619, 5.093, 18.243], [3.418, 0.158, 16.17], [6.031, 5.059, 23.59], [5.056, 1.272, 15.781], [8.472, 5.067, 23.532], [8.108, 3.333, 19.484], [0.311, 1.549, 18.297], [8.792, 9.559, 14.833], [6.694, 9.959, 17.96], [1.935, 6.802, 23.172], [2.47, 8.712, 13.334], [2.407, 4.575, 15.541], [4.595, 1.56, 22.071], [9.648, 8.675, 19.914], [6.033, 1.565, 23.594], [9.526, 3.117, 18.16], [7.071, 8.485, 19.902], [4.603, 8.554, 22.068], [5.968, 1.536, 17.659], [5.711, 10.309, 21.784], [9.519, 10.213, 17.817], [1.936, 3.306, 23.17], [5.717, 6.805, 21.77], [4.4, 4.902, 19.885], [3.516, 6.995, 16.412], [3.589, 10.262, 14.161], [1.709, 10.258, 17.66], [-0.072, 4.434, 15.827], [3.939, 3.643, 15.799], [0.635, 9.201, 13.658], [2.67, 2.005, 15.606], [8.954, 0.382, 16.085], [6.797, 6.907, 17.969], [10.079, 8.868, 10.256], [4.385, 6.853, 18.258], [7.109, 1.503, 19.443], [0.277, 5.04, 17.967], [4.289, 3.252, 17.731], [1.552, 3.06, 17.696], [4.771, 1.496, 13.627], [2.687, 7.253, 14.769], [0.884, 3.39, 13.708], [-0.038, 1.472, 16.077], [4.264, 0.319, 17.976], [1.02, 3.001, 15.602], [5.794, 8.422, 18.518], [0.907, 5.743, 14.23]]}, "run_times": ["melt and quench of 2 cells with the learned potential PET-MAD, 64 runs (167 atoms): 2,162 to 5,588 s each on 4 vCPUs (AMD EPYC, Intel Xeon).", "r²SCAN relaxation in VASP, 128 runs (167 atoms): 905 to 18,581 s each on 16 vCPUs (AMD EPYC, Intel Xeon).", "HSE06 single point in VASP, 4 runs (167 atoms): 1,545 to 2,309 s each on 16 vCPUs (AMD EPYC)."]}